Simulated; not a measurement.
{"formula": "Y3AsS6", "space_group": "Cmc2_1", "property": "piezoelectric response", "method": {"name": "r²SCAN, from the Berry phases and stresses of strained cells, the Born charges and the vibrations at Γ, at 0 K", "program": "dft", "known_error": "In our tests of r²SCAN on three crystals like wurtzite, d₃₃ was 2 to 20% from the measured one, and a soft crystal's coefficients, or those whose electrons' and atoms' parts largely cancel, can be much further off."}, "notes": ["The remaining notes are on the crystal's structure and ground state.", "The gap in r²SCAN is typically 20 to 30% too narrow, by our tests."], "caution": "Some of these results are doubtful; see the notes after them.", "values": {"largest_longitudinal_e_C_per_m2": null, "largest_longitudinal_d_pC_per_N": null, "largest_shear_d_pC_per_N": null, "size_of_hydrostatic_d_pC_per_N": null, "largest_longitudinal_g_mV_m_per_N": null, "largest_thickness_coupling_k2_percent": null, "largest_shear_thickness_coupling_k2_percent": null, "largest_clamped_film_e31f_C_per_m2": null, "largest_harvesting_figure_GPa": null, "e_C_per_m2": null, "d_pC_per_N": null}, "structure": {"cell": {"a": 10.547, "b": 13.107, "c": 6.911}, "sites": [["Y", "4a", 0, 0.0994, 0], ["Y", "8b", 0.1865, 0.3973, 0.0733], ["As", "4a", 0, 0.3207, 0.638], ["S", "4a", 0, 0.276, 0.2107], ["S", "4a", 0, 0.4753, 0.8196], ["S", "8b", 0.1628, 0.2396, 0.7875], ["S", "8b", 0.1643, 0.0242, 0.2846]], "relaxed_in": "r²SCAN", "starting_structure": "a calculated one from the Alexandria database"}, "ground_state": {"method": "r²SCAN", "program": "dft", "energy_above_hull_meV_per_atom": 62, "magnetic_order": "none"}, "notes_on_the_results": {"notes": ["No reliable coefficients were found. The lowest vibration at Γ has a frequency of 11i cm⁻¹, which is within its error of zero, so the calculation can't tell whether the crystal would distort. That vibration's kinetic energy is 48% As and 43% S."]}, "run_times": {"this_property": ["r²SCAN DFPT Γ-point phonons, permittivity and Born charges with their ground state (20 atoms, 36 k-points, further k-points of its own for the field's response): 55 s on 16 vCPUs (AMD EPYC)."]}}